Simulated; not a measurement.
{"formula": "PrPdP", "space_group": "P6_3/mmc", "property": "optical response and colour of a metal", "method": {"name": "r²SCAN", "program": "our DFT code", "known_error": "In our tests on 21 metals, its reflectance near 633 nm missed the measured one by 4 percentage points in the median, but by 19 to 28 in copper, TiN and AuAl₂, and in an earlier test by 38 in VN."}, "notes": ["The spectrum is that of independent particles, without local fields or spin–orbit coupling. The free electrons' damping isn't calculated, but taken as 0.1 eV. The transitions between bands are smeared by 0.1 eV, and their lifetimes, which would smooth peaks and dips, are left out.", "A reflectance is a flat surface's at normal incidence, and the colour is that of its mirror reflection in daylight. They and ε are means over polarisations. The film is free-standing and has that mean ε, and the sunlight is AM1.5G. The sphere is far smaller than the wavelength, and a value for a range is a mean over photon energy. The dip is the lowest clear local minimum from 390 to 750 nm, and its place is only rough.", "The 4f electrons of Pr are held in the core, so every transition from or to them is missing.", "The lowest plasmon is taken as the first energy at which ε₁ rises through zero with an ε₂ under 2, or under 5 if that zero is sharp. The strongest peak of energy loss can lie far higher. Over 8 eV ε₁ often grazes zero, so the plasmon can be many eV wide, and another zero could have counted. Its energy hasn't been tested against measurement.", "The remaining notes are on the crystal's structure and ground state.", "Pr is calculated as trivalent, with its 4f electrons held in the core, so their moment and levels are left out. Its PAW file is pslibrary's, regenerated with an added f projector that was set by agreement with VASP."], "values": {"unscreened_plasma_energy_of_free_electrons_eV": 2.75, "least_unscreened_plasma_energy_over_polarisations_eV": 1.62, "polarisation_of_plasmon_and_onset": "across c", "lowest_plasmon_eV": 15.04, "interband_onset_eV": null, "reflectance_percent": {"450 nm": 34, "550 nm": 45, "633 nm": 48, "650 nm": 49}, "permittivity_at_633_nm": {"ε1": 3.9, "ε2": 17}, "dip_in_reflectance": {"wavelength_nm": 440, "reflectance_percent": 33}, "interband_ε2": {"0.5 eV": 2.9, "0.75 eV": 2.4, "1 eV": 2.7, "1.25 eV": 8.5, "1.5 eV": 29, "2 eV": 16, "3 eV": 9.2, "5 eV": 8.5}, "colour_CIELAB": {"L*": 72, "a*": -1, "b*": 12, "C*": 12}, "sunlight_absorbed_by_an_opaque_piece_percent": 56, "daylight_through_a_10_nm_film_percent": 32, "width_of_hyperbolic_range_eV": 0.23, "absorption_of_a_small_sphere_in_water_um2_per_um3": {"400 to 700 nm": 15, "700 to 1350 nm": 3.2}, "mean_interband_ε2_from_800_to_2500_nm": 8.4}, "structure": {"cell": {"a": 4.229, "c": 7.975}, "sites": [["Pr", "2a", 0, 0, 0], ["Pd", "2c", "1/3", "2/3", 0.25], ["P", "2d", "1/3", "2/3", 0.75]], "relaxed_in": "r²SCAN", "starting_structure": "a calculated one from the Materials Project"}, "ground_state": {"method": "r²SCAN", "program": "our DFT code", "energy_above_hull_meV_per_atom": 0, "magnetic_order_without_4f_moments": "none"}, "notes_on_the_results": {"notes": ["The free electrons' plasma energy is 2.75 eV (3.2 across c and 1.6 along c). The plasmon is given for light polarised across c, where the crystal conducts best. That polarisation's ε₁ first rises through zero at 0.74 eV, but with an ε₂ of 5.9 that is too damped to count as a plasmon. The lowest zero that is sharp, or has little loss, is the plasmon at 15.04 eV.", "Up to 8 eV, the mean ε₂ of the transitions between bands has local peaks of 29 at 1.5 eV, 14 at 3.6 eV and 7.9 at 7.2 eV. For light polarised across c, the ε₂ of the transitions between bands is already over 1 at 0.3 eV, the lowest energy that is looked at, so no onset is given. A clear window, in which it stays under 1 just above the plasmon, is looked for only where the plasmon lies under 5 eV.", "At 633 nm, depending on the polarisation, it reflects 50% across c and 44% along c, a contrast of 6 points.", "Between 0.5 and 5 eV, a small sphere of it in water absorbs with its most prominent peak at 0.70 eV, where its cross-section for each volume is 7.8 μm² per μm³ and ε is −2.5 + 6.3i for the polarisation that absorbs most. By 5 eV that cross-section has risen further, to 53. The sphere's plasmon needs ε₁ near −3.5 and a small ε₂.", "From 0.41 eV to 0.64 eV the crystal is hyperbolic: ε₁ is negative for one polarisation and positive for another, and in both larger in size than ε₂. The loss matters least at 0.48 eV, where ε is −31 + 14i across c and 8.3 + 2.4i along c. Its lower end is set by the positive ε₁, and just beyond it ε is 3.3 + 4.0i along c. Its upper end is set by the negative ε₁, and just beyond it ε is −6.3 + 6.9i across c."]}, "run_times": {"this_property": ["Our DFT code, r²SCAN single point with independent-particle optics (6 atoms, 600 k-points, 56 empty bands): 4.2 min on 4 vCPUs (AMD EPYC)."]}}